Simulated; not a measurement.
{"formula": "CsYCdSe3", "space_group": "Cmcm", "property": "relaxed structure and ground state", "method": {"name": "vdW-DF2", "program": "VASP 6.6.1", "in_general": "The crystal is relaxed with density functional theory in VASP, a plane-wave PAW code, using vdW-DF2, a nonlocal van der Waals functional, with spin. DFT starts from a learned potential's guess (PET-MAD or PET-OMat) where that lies near the starting structure, and from the starting structure too where the guess goes far. A few collinear magnetic orders are tried wherever a moment survives, and the relaxation keeps the starting symmetry unless such an order lowers it. All this is at 0 K, for perfectly ordered crystals, without zero-point energy, spin–orbit coupling or a Hubbard U. VASP gives the energies, forces and stresses, and our own optimiser moves the atoms and the cell, with the stress corrected for the finite cutoff."}, "values": {"volume_Å3_per_atom": 34.49, "density_g_per_cm3": 4.58, "formation_energy_eV_per_atom": -1.424, "band_gap_eV": 1.76, "least_direct_gap_eV": 1.76, "magnetic_order": "none"}, "structure": {"cell": {"a": 4.405, "b": 16.354, "c": 11.489}, "sites": [["Cs", "4c", 0, 0.2585, 0.25], ["Y", "4a", 0, 0, 0], ["Cd", "4c", 0, 0.5459, 0.25], ["Se", "4c", 0, 0.9421, 0.25], ["Se", "8f", 0, 0.3801, 0.5423]], "relaxed_in": "vdW-DF2", "starting_structure": "a measured one from the Crystallography Open Database", "before_relaxation": {"space_group": "Cmcm", "cell": {"a": 4.239, "b": 15.819, "c": 11.064}, "sites": [["Cs", "4c", 0, 0.2576, 0.25], ["Y", "4a", 0, 0, 0], ["Cd", "4c", 0, 0.5423, 0.25], ["Se", "4c", 0, 0.9408, 0.25], ["Se", "8f", 0, 0.3796, 0.5451]]}}, "measured": ["Measured at 153 K: a = 4.239 Å, b = 15.819 Å and c = 11.064 Å (Mitchell et al., Inorganic Chemistry, 2003; COD 4313788). The relaxed volume is 11.6% larger. In the measured cell, the relaxed fractional coordinates put every atom within 0.06 Å of its measured place."], "notes_on_the_results": {"notes": ["Relaxed CsYCdSe₃: space group Cmcm, 12 atoms in the primitive cell, 34.49 Å³ per atom, 4.58 g/cm³", "Neighbours: Cs has 8 Se (2 at 3.72, 2 at 3.90 and 4 at 3.96 Å). Y has 6 Se (4 at 2.99 and 2 at 3.02 Å) [YSe₆ octahedron, angles 85 to 95°]. Cd has 4 Se (2 at 2.68 and 2 at 2.78 Å) [CdSe₄ tetrahedron, angles 105 to 126°]. Se1 has 2 Cd at 2.78 Å, 2 Y at 3.02 Å and 2 Cs at 3.72 Å. Se2 has 1 Cd at 2.68 Å, 2 Y at 2.99 Å and 3 Cs (1 at 3.90 and 2 at 3.96 Å). The shortest Y–Cd distance is 3.70 Å.", "Formation energy: −1.424 eV per atom, from bcc Cs (space group Im-3m), hcp Y (space group P6_3/mmc), hcp Cd (space group P6_3/mmc) and trigonal Se (space group P3_121).", "Magnetism: no moments survive from a start with parallel spins.", "Band gap (vdW-DF2): 1.76 eV, direct, at Γ."]}, "run_times": {"this_calculation": ["VASP, vdW-DF2 single point, 2 runs (12 atoms): 1.7 min (81 k-points) and 1.9 min (16 k-points, spin-polarised, light settings) on 16 vCPUs (AMD EPYC).", "The learned potential PET-OMat, finite-difference Hessian to precondition DFT's relaxation (12 atoms): 10 s on 4 vCPUs (Intel Xeon).", "VASP, vdW-DF2 relaxation (12 atoms, 16 k-points, 4 steps): 6.7 min on 16 vCPUs (AMD EPYC).", "VASP, vdW-DF2 single point with band energies (12 atoms, 24 k-points, bands at 53 k-points): 3.2 min on 16 vCPUs (Intel Xeon).", "Together these used 3.6 vCPU-hours."]}}